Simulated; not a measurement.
{"material": "amorphous Sc₀.₇Ga₀.₃O₁.₅ on InGaAs₂", "family": "amorphous insulators on silicon, germanium and other cubic channels", "design": {"channel": "InGaAs2", "host": "Sc", "guest": "Ga", "share": 0.3, "nitrogen": 0}, "what": "one periodic stack of amorphous Sc₀.₇Ga₀.₃O₁.₅ and InGaAs₂(001), with two interfaces", "formula": "Ga42In24Sc42As40O102", "method": "A stack is periodic, with two abrupt interfaces on InGaAs₂(001), and has no native oxide, interlayer, hydrogen or fixed charge. Both of the channel's faces end in Ga and In. The insulator has just enough extra anions to take the electrons of the faces' cut bonds. The channel is an unstrained, ordered cell of eight atoms, and not a random alloy. The insulator was melted and quenched between the faces by the learned potential PET-MAD, with every mass set to 25 u, under restraints that keep the channel whole, its back bonds free of anions, the anions apart and the film unpolarised. Then r²SCAN relaxed it for up to about eight steps at one k-point, with the channel's inner planes held, and lined up the two sides by the potentials at their atoms. The insulator's edges are medians over 6 cells of the glass alone, which PET-MAD quenched and r²SCAN relaxed. They are from PBE0 with 1/ε∞ of exact exchange, in one snapshot of PET-MAD's zero-point and 300 K vibrations. The channel's edges are HSE06's at r²SCAN's lattice, with the valence edge raised as spin–orbit coupling raises r²SCAN's. The code is our DFT code, but for the channel's lattice and spin–orbit shift and the glass's ε∞, which are VASP's.", "check_against_measurements": {"summary": "This method failed its check, against internal photoemission from one group on 12 channels and photoemission from seven groups on silicon. Between channels, a change in the insulator's conduction edge over the channel's valence edge was 0.68 eV off (root mean square), where 0.5 was allowed and predicting no change gives 0.70. A change of insulator was 0.69 eV off for electrons, against 0.64, and 0.87 for holes, against 0.92. Without silica, both were about twice as far off as predicting no change. Against internal photoemission, the conduction edges of insulators other than silica lay 0.5 eV too low on silicon, on average, and 0.5 eV too high on germanium. Barriers for holes were 0.7 eV too high on average, and Al₂O₃'s and HfO₂'s on silicon 0.9 to 2.3 eV too high. Nine of the alloy channels weren't compared, SiGe among them. The channel's gap, which the barrier for electrons subtracts, is unchecked, as are the density, the permittivity and the bonds.", "properties": {}}, "caveats": ["The potential feels no long-range field, and it sets where the ions near the interface end up, and so the interface's dipole. Melting eight pairs again in r²SCAN moved their mean barriers by up to 0.7 eV, and the standard errors leave that out.", "A stack has a gap if r²SCAN gives it over 0.3 eV at its one k-point. The others are averaged in, and the mean is unsound if they are the majority.", "By our own rule, a cell is partly crystallised if its cations' strongest Bragg peak is over half a perfect crystal's. Glassy ones have 0.15 to 0.4 of it, and some lie between.", "The hybrid's gaps of these glasses can miss those of real films by about 2 eV either way. Silica's is 9.9 eV against a measured 8.9 (Afanas'ev and Stesmans, 2000)."], "this_stack": {"electron_barrier_ev": 2.263, "hole_barrier_ev": 2.927, "r2scan_gap_at_one_k_point_ev": 1.336}, "mean_of_all_stacks": {"electron_barrier_ev": 2.447, "hole_barrier_ev": 2.742, "percent_with_a_gap": 100.0}, "partly_crystallised": false, "strongest_bragg_peak_of_the_cations": 0.154, "mean_atom_of_the_channel_faces": {"bonds_to_insulator_anions": 2.188, "bonds_to_insulator_cations": 0.25, "bonds_along_the_face": 0.0, "share_with_under_four_bonds": 0.0}, "largest_force_left_ev_angstrom": 0.106, "quench_ps": 14.1, "structure_from_learned_potential": {"lattice_angstrom": [[11.782, 0.0, 0.0], [0.0, 11.782, 0.0], [0.0, 0.0, 32.756]], "sites_fractional": [["Ga", 0.9868, 0.9847, 0.4505], ["In", 0.2781, 0.317, 0.4594], ["Ga", 0.9536, 0.4808, 0.4535], ["In", 0.2766, 0.7525, 0.4513], ["Ga", 0.4887, 0.9902, 0.4456], ["In", 0.7626, 0.2301, 0.4597], ["Ga", 0.5125, 0.5031, 0.4351], ["In", 0.7615, 0.7782, 0.4404], ["As", 0.1082, 0.3827, 0.4114], ["As", 0.377, 0.1423, 0.4122], ["As", 0.1199, 0.867, 0.4096], ["As", 0.391, 0.6332, 0.3986], ["As", 0.6274, 0.3559, 0.4032], ["As", 0.8872, 0.1233, 0.4053], ["As", 0.6136, 0.8867, 0.3979], ["As", 0.8791, 0.6235, 0.4047], ["Ga", 0.0018, 0.2516, 0.3616], ["In", 0.2494, 0.0041, 0.3636], ["Ga", 0.0047, 0.7486, 0.361], ["In", 0.2462, 0.4994, 0.3606], ["Ga", 0.4997, 0.2483, 0.3604], ["In", 0.7559, 0.0088, 0.3574], ["Ga", 0.504, 0.7558, 0.356], ["In", 0.7455, 0.4951, 0.3592], ["As", 0.1151, 0.125, 0.3147], ["As", 0.385, 0.375, 0.3147], ["As", 0.1151, 0.625, 0.3147], ["As", 0.385, 0.875, 0.3147], ["As", 0.6151, 0.125, 0.3147], ["As", 0.885, 0.375, 0.3147], ["As", 0.6151, 0.625, 0.3147], ["As", 0.885, 0.875, 0.3147], ["Ga", 0.0, 0.0, 0.2698], ["In", 0.25, 0.25, 0.2698], ["Ga", 0.0, 0.5, 0.2698], ["In", 0.25, 0.75, 0.2698], ["Ga", 0.5, 0.0, 0.2698], ["In", 0.75, 0.25, 0.2698], ["Ga", 0.5, 0.5, 0.2698], ["In", 0.75, 0.75, 0.2698], ["As", 0.1151, 0.375, 0.2248], ["As", 0.385, 0.125, 0.2248], ["As", 0.1151, 0.875, 0.2248], ["As", 0.385, 0.625, 0.2248], ["As", 0.6151, 0.375, 0.2248], ["As", 0.885, 0.125, 0.2248], ["As", 0.6151, 0.875, 0.2248], ["As", 0.885, 0.625, 0.2248], ["Ga", 0.0, 0.25, 0.1798], ["In", 0.25, 0.0, 0.1798], ["Ga", 0.0, 0.75, 0.1798], ["In", 0.25, 0.5, 0.1798], ["Ga", 0.5, 0.25, 0.1798], ["In", 0.75, 0.0, 0.1798], ["Ga", 0.5, 0.75, 0.1798], ["In", 0.75, 0.5, 0.1798], ["As", 0.1151, 0.125, 0.1349], ["As", 0.385, 0.375, 0.1349], ["As", 0.1151, 0.625, 0.1349], ["As", 0.385, 0.875, 0.1349], ["As", 0.6151, 0.125, 0.1349], ["As", 0.885, 0.375, 0.1349], ["As", 0.6151, 0.625, 0.1349], ["As", 0.885, 0.875, 0.1349], ["Ga", 0.0001, 0.0033, 0.0885], ["In", 0.2512, 0.247, 0.0915], ["Ga", 0.9999, 0.5047, 0.0902], ["In", 0.2484, 0.7453, 0.0874], ["Ga", 0.5049, 0.9988, 0.0919], ["In", 0.7454, 0.2538, 0.0864], ["Ga", 0.5059, 0.4989, 0.0887], ["In", 0.7534, 0.747, 0.0874], ["As", 0.1238, 0.3819, 0.0497], ["As", 0.3952, 0.1274, 0.0483], ["As", 0.1061, 0.8739, 0.042], ["As", 0.3879, 0.6171, 0.0417], ["As", 0.6227, 0.3886, 0.0395], ["As", 0.8876, 0.1291, 0.0397], ["As", 0.6242, 0.8888, 0.0452], ["As", 0.8824, 0.6142, 0.0404], ["Ga", 0.0028, 0.2741, 0.0033], ["In", 0.2803, 0.9781, 0.0098], ["Ga", 0.9718, 0.7557, 0.9947], ["In", 0.2873, 0.4491, 0.999], ["Ga", 0.5046, 0.2531, 0.0001], ["In", 0.7601, 0.0008, 0.9914], ["Ga", 0.5006, 0.7651, 0.0054], ["In", 0.781, 0.4818, 0.9821], ["O", 0.8044, 0.4595, 0.8656], ["O", 0.1769, 0.5766, 0.6769], ["O", 0.724, 0.4582, 0.546], ["Sc", 0.7802, 0.8963, 0.5268], ["O", 0.0511, 0.7363, 0.5696], ["O", 0.0502, 0.5503, 0.8905], ["O", 0.9221, 0.0599, 0.7402], ["Sc", 0.3407, 0.5216, 0.5256], ["O", 0.6715, 0.9658, 0.5676], ["Sc", 0.0578, 0.412, 0.9297], ["O", 0.042, 0.0759, 0.4906], ["O", 0.5322, 0.8524, 0.6331], ["O", 0.5848, 0.39, 0.6595], ["Sc", 0.8199, 0.1905, 0.7295], ["Sc", 0.539, 0.584, 0.9233], ["Sc", 0.2498, 0.2128, 0.9321], ["O", 0.2602, 0.8148, 0.701], ["O", 0.8, 0.8031, 0.7367], ["Sc", 0.2758, 0.4741, 0.7526], ["O", 0.5225, 0.7414, 0.5466], ["O", 0.1073, 0.4156, 0.7353], ["Ga", 0.623, 0.1261, 0.9242], ["Sc", 0.3817, 0.9347, 0.9229], ["Sc", 0.3166, 0.7949, 0.8418], ["Sc", 0.0526, 0.0409, 0.7763], ["Sc", 0.7937, 0.6449, 0.6238], ["O", 0.0077, 0.9438, 0.8855], ["Sc", 0.6446, 0.729, 0.8316], ["Sc", 0.8196, 0.9495, 0.8721], ["O", 0.6936, 0.0918, 0.7491], ["O", 0.9694, 0.5455, 0.5069], ["O", 0.7313, 0.0059, 0.924], ["O", 0.4812, 0.0733, 0.9118], ["O", 0.5953, 0.6975, 0.9684], ["Ga", 0.4536, 0.6984, 0.7689], ["O", 0.3555, 0.8267, 0.7765], ["O", 0.352, 0.8863, 0.5502], ["Sc", 0.7432, 0.7502, 0.9366], ["Sc", 0.6497, 0.2138, 0.6441], ["Sc", 0.9129, 0.8091, 0.6865], ["O", 0.158, 0.4648, 0.6036], ["O", 0.2559, 0.6697, 0.5064], ["Ga", 0.3038, 0.6743, 0.6862], ["Sc", 0.2986, 0.028, 0.5786], ["O", 0.2385, 0.4266, 0.8161], ["O", 0.3715, 0.3034, 0.9703], ["Sc", 0.8841, 0.6133, 0.8782], ["O", 0.6399, 0.2626, 0.5879], ["Sc", 0.8881, 0.4162, 0.541], ["Sc", 0.9006, 0.7298, 0.7822], ["O", 0.5365, 0.4693, 0.8704], ["Sc", 0.1791, 0.7904, 0.7569], ["O", 0.2417, 0.8238, 0.9023], ["Sc", 0.1124, 0.5532, 0.8289], ["O", 0.632, 0.6053, 0.6007], ["Sc", 0.527, 0.1206, 0.7607], ["O", 0.567, 0.1305, 0.8202], ["O", 0.0927, 0.2037, 0.795], ["O", 0.1586, 0.9359, 0.5844], ["Sc", 0.1913, 0.8928, 0.6519], ["O", 0.9448, 0.9081, 0.8016], ["O", 0.339, 0.6173, 0.5782], ["Sc", 0.0798, 0.6131, 0.6236], ["Sc", 0.0425, 0.5765, 0.7212], ["O", 0.4691, 0.1931, 0.6553], ["Sc", 0.4783, 0.0022, 0.6611], ["O", 0.5506, 0.0058, 0.4985], ["Sc", 0.1519, 0.3264, 0.5687], ["O", 0.0794, 0.7514, 0.9528], ["Sc", 0.8174, 0.4588, 0.8007], ["Ga", 0.0136, 0.885, 0.5919], ["Ga", 0.6768, 0.912, 0.6206], ["O", 0.4152, 0.9157, 0.8624], ["O", 0.9191, 0.5462, 0.589], ["O", 0.3234, 0.995, 0.6374], ["O", 0.9873, 0.4442, 0.813], ["O", 0.8652, 0.369, 0.4794], ["O", 0.0164, 0.8978, 0.6487], ["O", 0.915, 0.9626, 0.5613], ["O", 0.1142, 0.2483, 0.9646], ["O", 0.1463, 0.3145, 0.8918], ["O", 0.2446, 0.6381, 0.8532], ["Sc", 0.201, 0.272, 0.8387], ["O", 0.6291, 0.6942, 0.8902], ["Ga", 0.3994, 0.23, 0.6034], ["O", 0.8038, 0.7262, 0.5549], ["O", 0.8124, 0.0878, 0.8292], ["O", 0.4358, 0.4615, 0.788], ["O", 0.7718, 0.2894, 0.681], ["O", 0.6762, 0.2404, 0.8887], ["O", 0.8504, 0.845, 0.9759], ["Ga", 0.0266, 0.3365, 0.7735], ["O", 0.8732, 0.892, 0.4719], ["O", 0.8803, 0.5813, 0.7486], ["O", 0.1711, 0.8661, 0.8156], ["Ga", 0.4599, 0.3259, 0.6887], ["O", 0.2052, 0.7424, 0.6247], ["O", 0.177, 0.9776, 0.7425], ["O", 0.7864, 0.8114, 0.6391], ["O", 0.8365, 0.7862, 0.8855], ["O", 0.4537, 0.0046, 0.7203], ["O", 0.3045, 0.178, 0.8714], ["O", 0.4075, 0.8653, 0.4668], ["O", 0.4133, 0.6172, 0.6531], ["O", 0.3705, 0.0868, 0.7897], ["O", 0.9219, 0.375, 0.9689], ["Sc", 0.7874, 0.9713, 0.7787], ["O", 0.0023, 0.6967, 0.8325], ["Ga", 0.3308, 0.9732, 0.7543], ["O", 0.6192, 0.1635, 0.9778], ["O", 0.7352, 0.582, 0.6794], ["Sc", 0.6142, 0.1258, 0.5413], ["Ga", 0.6722, 0.4023, 0.8876], ["Sc", 0.5847, 0.4335, 0.5932], ["Ga", 0.614, 0.4131, 0.5065], ["Sc", 0.3929, 0.5283, 0.8469], ["O", 0.9529, 0.6543, 0.6624], ["O", 0.179, 0.5052, 0.9543], ["Sc", 0.3076, 0.4888, 0.6355], ["O", 0.6236, 0.5452, 0.4744], ["O", 0.4553, 0.1179, 0.5701], ["O", 0.4124, 0.3833, 0.6049], ["O", 0.786, 0.1156, 0.5134], ["O", 0.6821, 0.3376, 0.8101], ["Sc", 0.1165, 0.9029, 0.9301], ["O", 0.7828, 0.6354, 0.8163], ["O", 0.713, 0.8832, 0.8238], ["Sc", 0.4862, 0.7016, 0.6065], ["O", 0.5269, 0.2808, 0.7375], ["O", 0.2366, 0.3774, 0.5198], ["Sc", 0.2046, 0.6401, 0.9165], ["Ga", 0.707, 0.4314, 0.6931], ["O", 0.3733, 0.5915, 0.9132], ["O", 0.6771, 0.4768, 0.7466], ["O", 0.2469, 0.1995, 0.5903], ["O", 0.4579, 0.6821, 0.8259], ["O", 0.6514, 0.0461, 0.65], ["Ga", 0.702, 0.1953, 0.8347], ["O", 0.8751, 0.3157, 0.7616], ["O", 0.3961, 0.4484, 0.4684], ["Ga", 0.0385, 0.846, 0.8435], ["O", 0.6476, 0.4514, 0.9409], ["Ga", 0.5678, 0.3939, 0.7767], ["O", 0.6765, 0.7841, 0.4949], ["Ga", 0.7261, 0.6438, 0.7336], ["Sc", 0.2406, 0.7576, 0.562], ["Sc", 0.6514, 0.6443, 0.5306], ["O", 0.2418, 0.0284, 0.9452], ["Ga", 0.4819, 0.8697, 0.5184], ["O", 0.3987, 0.8643, 0.9785], ["Ga", 0.9383, 0.6529, 0.5457], ["O", 0.8336, 0.6112, 0.9384], ["O", 0.5077, 0.483, 0.5408], ["Sc", 0.9443, 0.117, 0.5344], ["O", 0.3633, 0.6175, 0.735], ["O", 0.3311, 0.4034, 0.6927], ["Sc", 0.4283, 0.0804, 0.8494], ["O", 0.0244, 0.7598, 0.7329], ["O", 0.6059, 0.7053, 0.763], ["O", 0.9886, 0.28, 0.5558], ["O", 0.1582, 0.6133, 0.7682], ["O", 0.6151, 0.2615, 0.4974]]}, "structure_after_r2scan": {"lattice_angstrom": [[11.782, 0.0, 0.0], [0.0, 11.782, 0.0], [0.0, 0.0, 32.756]], "sites_fractional": [["Ga", 0.9858, 0.9832, 0.4511], ["In", 0.2741, 0.3106, 0.4599], ["Ga", 0.9517, 0.4748, 0.4546], ["In", 0.2731, 0.7479, 0.4517], ["Ga", 0.4862, 0.9845, 0.4472], ["In", 0.7593, 0.2242, 0.4604], ["Ga", 0.508, 0.4997, 0.4361], ["In", 0.7622, 0.7773, 0.4406], ["As", 0.1061, 0.3785, 0.4118], ["As", 0.3775, 0.1393, 0.4133], ["As", 0.1182, 0.8647, 0.4099], ["As", 0.3903, 0.6317, 0.399], ["As", 0.6258, 0.3542, 0.4044], ["As", 0.8869, 0.1218, 0.4059], ["As", 0.6121, 0.8843, 0.3989], ["As", 0.8801, 0.6206, 0.406], ["Ga", 0.0004, 0.2502, 0.3614], ["In", 0.2489, 0.0026, 0.3641], ["Ga", 0.0032, 0.7472, 0.361], ["In", 0.2444, 0.4974, 0.3612], ["Ga", 0.499, 0.2471, 0.3605], ["In", 0.7543, 0.0073, 0.3579], ["Ga", 0.5032, 0.7545, 0.3562], ["In", 0.745, 0.4942, 0.36], ["As", 0.1151, 0.125, 0.3147], ["As", 0.385, 0.375, 0.3147], ["As", 0.1151, 0.625, 0.3147], ["As", 0.385, 0.875, 0.3147], ["As", 0.6151, 0.125, 0.3147], ["As", 0.885, 0.375, 0.3147], ["As", 0.6151, 0.625, 0.3147], ["As", 0.885, 0.875, 0.3147], ["Ga", 0.0, 0.0, 0.2698], ["In", 0.25, 0.25, 0.2698], ["Ga", 0.0, 0.5, 0.2698], ["In", 0.25, 0.75, 0.2698], ["Ga", 0.5, 0.0, 0.2698], ["In", 0.75, 0.25, 0.2698], ["Ga", 0.5, 0.5, 0.2698], ["In", 0.75, 0.75, 0.2698], ["As", 0.1151, 0.375, 0.2248], ["As", 0.385, 0.125, 0.2248], ["As", 0.1151, 0.875, 0.2248], ["As", 0.385, 0.625, 0.2248], ["As", 0.6151, 0.375, 0.2248], ["As", 0.885, 0.125, 0.2248], ["As", 0.6151, 0.875, 0.2248], ["As", 0.885, 0.625, 0.2248], ["Ga", 0.0, 0.25, 0.1798], ["In", 0.25, 0.0, 0.1798], ["Ga", 0.0, 0.75, 0.1798], ["In", 0.25, 0.5, 0.1798], ["Ga", 0.5, 0.25, 0.1798], ["In", 0.75, 0.0, 0.1798], ["Ga", 0.5, 0.75, 0.1798], ["In", 0.75, 0.5, 0.1798], ["As", 0.1151, 0.125, 0.1349], ["As", 0.385, 0.375, 0.1349], ["As", 0.1151, 0.625, 0.1349], ["As", 0.385, 0.875, 0.1349], ["As", 0.6151, 0.125, 0.1349], ["As", 0.885, 0.375, 0.1349], ["As", 0.6151, 0.625, 0.1349], ["As", 0.885, 0.875, 0.1349], ["Ga", 0.0005, 0.002, 0.0886], ["In", 0.2511, 0.2467, 0.0918], ["Ga", 0.0002, 0.5043, 0.0902], ["In", 0.2487, 0.7441, 0.0875], ["Ga", 0.5051, 0.9982, 0.0917], ["In", 0.7464, 0.2521, 0.0863], ["Ga", 0.5057, 0.4978, 0.0886], ["In", 0.7542, 0.7455, 0.0875], ["As", 0.124, 0.3814, 0.0501], ["As", 0.3934, 0.1252, 0.0484], ["As", 0.1055, 0.871, 0.0424], ["As", 0.3859, 0.6137, 0.042], ["As", 0.6215, 0.3859, 0.0396], ["As", 0.8874, 0.1255, 0.0401], ["As", 0.6237, 0.8861, 0.0456], ["As", 0.8812, 0.6112, 0.0409], ["Ga", 0.0028, 0.2714, 0.0046], ["In", 0.279, 0.9752, 0.01], ["Ga", 0.97, 0.7531, 0.9954], ["In", 0.287, 0.4447, 0.9988], ["Ga", 0.5031, 0.2477, 0.0005], ["In", 0.7577, 0.9971, 0.9922], ["Ga", 0.4996, 0.7611, 0.0064], ["In", 0.7785, 0.4779, 0.9827], ["O", 0.7993, 0.452, 0.8667], ["O", 0.1706, 0.5695, 0.6787], ["O", 0.718, 0.4511, 0.5467], ["Sc", 0.7779, 0.8954, 0.527], ["O", 0.0485, 0.7266, 0.5717], ["O", 0.0452, 0.5434, 0.8916], ["O", 0.9147, 0.0493, 0.741], ["Sc", 0.3364, 0.5125, 0.5254], ["O", 0.6699, 0.9601, 0.5694], ["Sc", 0.0544, 0.4054, 0.9303], ["O", 0.0413, 0.0711, 0.4922], ["O", 0.5284, 0.843, 0.6337], ["O", 0.5808, 0.3805, 0.6606], ["Sc", 0.8136, 0.1808, 0.7305], ["Sc", 0.5357, 0.5793, 0.9242], ["Sc", 0.2475, 0.2084, 0.9326], ["O", 0.2529, 0.8108, 0.7017], ["O", 0.7939, 0.7947, 0.7379], ["Sc", 0.2693, 0.468, 0.7529], ["O", 0.5217, 0.7305, 0.5464], ["O", 0.1009, 0.4073, 0.7368], ["Ga", 0.6205, 0.1194, 0.9247], ["Sc", 0.3785, 0.9281, 0.9236], ["Sc", 0.3119, 0.7872, 0.8428], ["Sc", 0.0438, 0.0325, 0.7778], ["Sc", 0.7887, 0.6366, 0.6246], ["O", 0.0059, 0.9365, 0.886], ["Sc", 0.6373, 0.7204, 0.8322], ["Sc", 0.8158, 0.9429, 0.8719], ["O", 0.6867, 0.0828, 0.7498], ["O", 0.964, 0.5386, 0.5082], ["O", 0.729, 0.9997, 0.9243], ["O", 0.4784, 0.0668, 0.9126], ["O", 0.5933, 0.693, 0.9693], ["Ga", 0.4468, 0.6904, 0.7692], ["O", 0.3507, 0.82, 0.7777], ["O", 0.353, 0.8735, 0.5533], ["Sc", 0.7401, 0.7469, 0.9376], ["Sc", 0.6446, 0.2041, 0.6455], ["Sc", 0.9086, 0.8004, 0.6875], ["O", 0.1538, 0.4571, 0.6049], ["O", 0.2529, 0.664, 0.507], ["Ga", 0.2959, 0.6711, 0.6851], ["Sc", 0.2957, 0.0183, 0.5785], ["O", 0.2343, 0.4183, 0.8168], ["O", 0.3698, 0.2988, 0.9705], ["Sc", 0.8782, 0.6066, 0.8793], ["O", 0.6369, 0.2526, 0.5894], ["Sc", 0.8821, 0.4086, 0.5415], ["Sc", 0.8941, 0.7212, 0.7836], ["O", 0.5319, 0.4642, 0.8714], ["Sc", 0.1745, 0.7801, 0.7578], ["O", 0.2399, 0.8169, 0.9038], ["Sc", 0.1076, 0.5443, 0.8302], ["O", 0.6276, 0.5956, 0.6011], ["Sc", 0.5202, 0.1131, 0.7612], ["O", 0.5618, 0.1251, 0.8205], ["O", 0.0853, 0.1954, 0.7964], ["O", 0.156, 0.9247, 0.5851], ["Sc", 0.1872, 0.8853, 0.6515], ["O", 0.9375, 0.9, 0.8034], ["O", 0.3375, 0.6072, 0.5784], ["Sc", 0.0745, 0.6044, 0.6249], ["Sc", 0.0355, 0.5681, 0.7226], ["O", 0.464, 0.1831, 0.6566], ["Sc", 0.4732, 0.9923, 0.6619], ["O", 0.548, 0.9969, 0.5004], ["Sc", 0.1471, 0.3187, 0.5697], ["O", 0.0763, 0.7461, 0.9533], ["Sc", 0.8117, 0.4508, 0.8018], ["Ga", 0.0098, 0.8764, 0.5921], ["Ga", 0.6725, 0.9042, 0.6218], ["O", 0.4108, 0.9087, 0.8631], ["O", 0.9137, 0.5384, 0.5902], ["O", 0.3192, 0.9875, 0.6376], ["O", 0.9818, 0.4357, 0.8141], ["O", 0.8636, 0.3621, 0.4804], ["O", 0.0127, 0.8871, 0.649], ["O", 0.9125, 0.9578, 0.5627], ["O", 0.1128, 0.2437, 0.9658], ["O", 0.1458, 0.3097, 0.8925], ["O", 0.2406, 0.6287, 0.8546], ["Sc", 0.1965, 0.2633, 0.8393], ["O", 0.6261, 0.6897, 0.8909], ["Ga", 0.3931, 0.22, 0.6043], ["O", 0.8026, 0.7212, 0.5565], ["O", 0.8056, 0.0799, 0.8292], ["O", 0.4312, 0.4581, 0.7883], ["O", 0.7669, 0.2802, 0.6823], ["O", 0.6721, 0.2337, 0.8892], ["O", 0.8479, 0.8412, 0.977], ["Ga", 0.0199, 0.3279, 0.7747], ["O", 0.8732, 0.8896, 0.4728], ["O", 0.8737, 0.5726, 0.75], ["O", 0.1651, 0.8515, 0.8169], ["Ga", 0.4541, 0.3178, 0.6887], ["O", 0.2061, 0.7309, 0.6266], ["O", 0.1698, 0.9694, 0.7456], ["O", 0.7806, 0.8026, 0.641], ["O", 0.8341, 0.7806, 0.8863], ["O", 0.4465, 0.9965, 0.7211], ["O", 0.3001, 0.1699, 0.8722], ["O", 0.4031, 0.8607, 0.4683], ["O", 0.4082, 0.6108, 0.6539], ["O", 0.3648, 0.079, 0.7908], ["O", 0.9206, 0.3714, 0.9706], ["Sc", 0.7796, 0.9605, 0.7786], ["O", 0.9957, 0.6873, 0.8336], ["Ga", 0.3242, 0.9659, 0.7554], ["O", 0.6179, 0.1576, 0.9784], ["O", 0.7296, 0.573, 0.6802], ["Sc", 0.6113, 0.118, 0.5424], ["Ga", 0.6669, 0.3955, 0.8886], ["Sc", 0.5795, 0.4231, 0.5942], ["Ga", 0.6069, 0.4041, 0.5076], ["Sc", 0.3879, 0.5213, 0.8477], ["O", 0.9474, 0.6454, 0.6639], ["O", 0.1759, 0.4993, 0.9549], ["Sc", 0.3023, 0.4818, 0.6371], ["O", 0.6144, 0.5391, 0.4776], ["O", 0.452, 0.1084, 0.5718], ["O", 0.4066, 0.3722, 0.6095], ["O", 0.783, 0.1056, 0.5144], ["O", 0.6752, 0.3314, 0.811], ["Sc", 0.1143, 0.8976, 0.9307], ["O", 0.777, 0.6274, 0.8176], ["O", 0.7074, 0.8739, 0.8243], ["Sc", 0.4827, 0.6928, 0.6064], ["O", 0.5195, 0.2734, 0.7383], ["O", 0.2321, 0.3698, 0.5209], ["Sc", 0.2002, 0.6344, 0.9174], ["Ga", 0.7023, 0.4223, 0.694], ["O", 0.3702, 0.5867, 0.9148], ["O", 0.6724, 0.4681, 0.7473], ["O", 0.2417, 0.1897, 0.5904], ["O", 0.4524, 0.675, 0.8265], ["O", 0.647, 0.0367, 0.6523], ["Ga", 0.6971, 0.1888, 0.8349], ["O", 0.8689, 0.3051, 0.7632], ["O", 0.3903, 0.4435, 0.4683], ["Ga", 0.0322, 0.8363, 0.8446], ["O", 0.6445, 0.4464, 0.9417], ["Ga", 0.5615, 0.3867, 0.777], ["O", 0.6779, 0.7793, 0.4956], ["Ga", 0.72, 0.6347, 0.7341], ["Sc", 0.2385, 0.7467, 0.5626], ["Sc", 0.6547, 0.6396, 0.5306], ["O", 0.2391, 0.0231, 0.9462], ["Ga", 0.4792, 0.8597, 0.5192], ["O", 0.3983, 0.8614, 0.9797], ["Ga", 0.9351, 0.6451, 0.5471], ["O", 0.8302, 0.607, 0.9395], ["O", 0.4955, 0.4568, 0.543], ["Sc", 0.9415, 0.112, 0.5353], ["O", 0.3508, 0.6158, 0.7355], ["O", 0.3269, 0.397, 0.6948], ["Sc", 0.4246, 0.0734, 0.8503], ["O", 0.018, 0.751, 0.7346], ["O", 0.5994, 0.6943, 0.7636], ["O", 0.9836, 0.2737, 0.5573], ["O", 0.1498, 0.6044, 0.7699], ["O", 0.6134, 0.2528, 0.4986]]}, "definitions": "The barrier for holes is the channel's valence edge less the insulator's, and that for electrons is the insulator's conduction edge less the channel's. By our own rule, the glass's valence edge passes over one filled level for every 20 anions, which in oxides usually puts it 0.2 to 0.7 eV under the highest, and with nitrogen can put it further. Its conduction edge passes over up to as many empty levels that are spread over fewer than ten atoms.", "run_times": ["r²SCAN and HSE06 on the channel's crystal in our DFT code (8 atoms): 279 s on 16 vCPUs (AMD EPYC).", "melt, quench and vibrations of the glass with PET-MAD, 6 runs (110 atoms): 2,546 to 2,725 s each on 4 vCPUs (Intel Xeon).", "r²SCAN relaxation of the glass in our DFT code, 6 runs (110 atoms): 106 to 721 s each on 16 vCPUs (AMD EPYC, Intel Xeon).", "levels of the glass in our DFT code, once with HSE06 and twice with dielectric-dependent PBE0, 6 runs (110 atoms): 258 to 551 s each on 16 vCPUs (AMD EPYC, Intel Xeon).", "melt and quench of the insulator on the channel with PET-MAD, 10 runs (250 atoms): 1,109 to 1,660 s each on 16 vCPUs (AMD EPYC).", "r²SCAN relaxation of the stack in our DFT code, 10 runs (250 atoms): 222 to 806 s each on 16 vCPUs (AMD EPYC, Intel Xeon)."]}